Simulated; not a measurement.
{"formula": "ZrZn2", "space_group": "Fd-3m", "property": "formation and cohesive energy", "units": {"formation energy": "eV per atom", "cohesive energy": "eV per atom"}, "notes": ["The measured volume is a single paper's, mostly at room temperature, and other papers' can differ from it by 1 or 2%.", "These energies are for 0 K, without zero-point motion, and without spin–orbit coupling unless their method names it.", "The starting structure is a measured one from the Crystallography Open Database, with 6 atoms in the primitive cell.", "Each ground state has the lowest of a few collinear magnetic orders, which needn't be the real crystal's.", "A method without structure_from relaxed the crystal itself. Its time sums all of its runs on this crystal, with any search of magnetic orders. A method with structure_from starts from that ground state, whose runs its time leaves out, and so does one with relaxed_again_from, which then relaxes the crystal by its own method. Runs on elements and free atoms, which many crystals share, are mostly left out too. Machines differ, so like runs' times can differ severalfold. K-points are counted before symmetry."], "calculated": {"the local density approximation": [{"method": "LDA", "program": "our DFT code", "notes": ["Its PAW files were made for PBE, and in tests two programs' LDA formation energies typically differed by 0.01 eV per atom, and by 0.02 in oxides."], "values": {"formation energy": -0.33}, "volume_above_measured_percent": -8.0, "magnetic_order": "ferromagnetic, undecided", "vCPU_hours": 0.19, "longest_run": "Our DFT code, LDA single point (24 atoms, 108 k-points, spin-polarised, light settings): 19 s on 16 vCPUs (Intel Xeon)"}], "GGAs": [{"method": "BLYP", "program": "our DFT code", "values": {"formation energy": -0.228}, "volume_above_measured_percent": 5.0, "magnetic_order": "ferromagnetic", "vCPU_hours": 0.23, "longest_run": "Our DFT code, BLYP single point (12 atoms, 512 k-points, spin-polarised): 13 s on 16 vCPUs (Intel Xeon)"}, {"method": "PBE", "program": "our DFT code", "values": {"formation energy": -0.303}, "volume_above_measured_percent": 0.0, "magnetic_order": "ferromagnetic", "vCPU_hours": 0.28, "longest_run": "Our DFT code, PBE single point (24 atoms, 108 k-points, spin-polarised, light settings): 26 s on 16 vCPUs (AMD EPYC)"}, {"method": "PBEsol", "program": "our DFT code", "values": {"formation energy": -0.326}, "volume_above_measured_percent": -4.5, "magnetic_order": "ferromagnetic", "vCPU_hours": 0.54, "longest_run": "Our DFT code, PBEsol relaxation (24 atoms, 256 k-points, spin-polarised, 4 steps): 62 s on 16 vCPUs (Intel Xeon)"}, {"method": "revPBE", "program": "our DFT code", "values": {"formation energy": -0.293}, "volume_above_measured_percent": 2.3, "magnetic_order": "ferromagnetic", "vCPU_hours": 0.26, "longest_run": "Our DFT code, revPBE relaxation (12 atoms, 196 k-points, spin-polarised, 4 steps): 17 s on 16 vCPUs (Intel Xeon)"}, {"method": "RPBE", "program": "our DFT code", "values": {"formation energy": -0.289}, "volume_above_measured_percent": 3.2, "magnetic_order": "ferromagnetic", "vCPU_hours": 0.23, "longest_run": "Our DFT code, RPBE single point (12 atoms, 500 k-points, spin-polarised): 16 s on 16 vCPUs (Intel Xeon)"}], "GGAs with dispersion forces": [{"method": "BEEF-vdW", "program": "VASP 6.6.1", "values": {"formation energy": -0.288}, "volume_above_measured_percent": 1.4, "magnetic_order": "ferromagnetic"}, {"method": "optB86b-vdW", "program": "VASP 6.6.1", "values": {"formation energy": -0.314}, "volume_above_measured_percent": -2.5, "magnetic_order": "ferromagnetic"}, {"method": "optB88-vdW", "program": "VASP 6.6.1", "values": {"formation energy": -0.295}, "volume_above_measured_percent": -0.8, "magnetic_order": "ferromagnetic"}, {"method": "PBE+D3", "program": "our DFT code", "values": {"formation energy": -0.331}, "volume_above_measured_percent": -4.2, "magnetic_order": "ferromagnetic", "vCPU_hours": 0.26, "longest_run": "Our DFT code, PBE+D3 relaxation (12 atoms, 196 k-points, spin-polarised, 4 steps): 18 s on 16 vCPUs (Intel Xeon)"}, {"method": "rev-vdW-DF2", "program": "VASP 6.6.1", "values": {"formation energy": -0.309}, "volume_above_measured_percent": -2.1, "magnetic_order": "ferromagnetic"}, {"method": "revPBE+D3", "program": "our DFT code", "values": {"formation energy": -0.34}, "volume_above_measured_percent": -6.0, "magnetic_order": "ferromagnetic", "vCPU_hours": 0.2, "longest_run": "Our DFT code, revPBE+D3 single point (12 atoms, 500 k-points, spin-polarised): 15 s on 4 vCPUs (AMD EPYC)"}, {"method": "rVV10", "program": "VASP 6.6.1", "values": {"formation energy": -0.288}, "volume_above_measured_percent": 1.3, "magnetic_order": "ferromagnetic"}, {"method": "vdW-DF-cx", "program": "VASP 6.6.1", "values": {"formation energy": -0.324}, "volume_above_measured_percent": -3.8, "magnetic_order": "ferromagnetic"}, {"method": "vdW-DF2", "program": "VASP 6.6.1", "values": {"formation energy": -0.196}, "volume_above_measured_percent": 7.6, "magnetic_order": "ferromagnetic"}, {"method": "vdW-DF3-opt2", "program": "VASP 6.6.1", "values": {"formation energy": -0.312}, "volume_above_measured_percent": -2.5, "magnetic_order": "ferromagnetic"}], "meta-GGAs": [{"method": "LAK", "program": "VASP 6.6.1", "values": {"formation energy": -0.388}, "volume_above_measured_percent": 3.3, "magnetic_order": "ferromagnetic"}, {"method": "MS2", "program": "VASP 6.6.1", "notes": ["In our tests on magnetic metals, MS2's runs in VASP on one structure settled in states up to 0.17 eV per atom apart."], "values": {"formation energy": -0.363}, "volume_above_measured_percent": -4.1, "magnetic_order": "ferromagnetic"}, {"method": "revTPSS", "program": "VASP 6.6.1", "notes": ["In our tests this functional took one or more elements, which it isn't run on, to energies that seem too low by over 0.1 eV per atom. A compound could do the same."], "values": {"formation energy": -0.34}, "volume_above_measured_percent": -4.3, "magnetic_order": "ferromagnetic"}, {"method": "r²SCAN", "program": "our DFT code", "values": {"formation energy": -0.374, "cohesive energy": 3.25}, "volume_above_measured_percent": -1.8, "magnetic_order": "ferromagnetic", "vCPU_hours": 0.27, "longest_run": "Our DFT code, r²SCAN single point (24 atoms, 108 k-points, spin-polarised, light settings): 14 s on 16 vCPUs (Intel Xeon)", "notes_on_the_results": {"notes": ["Its formation energy is from ω-Zr (space group P6/mmm, lower in r²SCAN than its usual form) and hcp Zn (space group P6_3/mmc)."]}}, {"method": "r²SCAN", "program": "VASP 6.6.1", "values": {"formation energy": -0.376, "cohesive energy": 3.24}, "volume_above_measured_percent": -1.6, "magnetic_order": "ferromagnetic", "notes_on_the_results": {"notes": ["Its formation energy is from ω-Zr (space group P6/mmm, lower in r²SCAN than its usual form) and hcp Zn (space group P6_3/mmc)."]}}, {"method": "r²SCAN+D3", "program": "our DFT code", "values": {"formation energy": -0.383}, "volume_above_measured_percent": -3.7, "magnetic_order": "ferromagnetic", "vCPU_hours": 0.26, "longest_run": "Our DFT code, r²SCAN+D3 single point (24 atoms, 108 k-points, spin-polarised, light settings): 14 s on 16 vCPUs (Intel Xeon)"}, {"method": "r²SCAN+D4", "program": "our DFT code", "values": {"formation energy": -0.371}, "volume_above_measured_percent": -2.5, "magnetic_order": "ferromagnetic", "vCPU_hours": 0.32, "longest_run": "Our DFT code, r²SCAN+D4 single point (12 atoms, 500 k-points, spin-polarised): 17 s on 16 vCPUs (Intel Xeon)"}, {"method": "r²SCAN+rVV10", "program": "our DFT code", "values": {"formation energy": -0.38, "cohesive energy": 3.5}, "volume_above_measured_percent": -2.9, "magnetic_order": "ferromagnetic", "vCPU_hours": 0.43, "longest_run": "Our DFT code, r²SCAN+rVV10 relaxation (12 atoms, 196 k-points, spin-polarised, 5 steps): 20 s on 16 vCPUs (Intel Xeon)", "notes_on_the_results": {"notes": ["Its formation energy is from ω-Zr (space group P6/mmm, lower in r²SCAN+rVV10 than its usual form) and hcp Zn (space group P6_3/mmc)."]}}, {"method": "SCAN", "program": "VASP 6.6.1", "values": {"formation energy": -0.424}, "volume_above_measured_percent": -3.5, "magnetic_order": "ferromagnetic"}], "hybrid functionals": [{"method": "B3LYP", "program": "our DFT code", "values": {"formation energy": -0.268}, "volume_above_measured_percent": 3.3, "magnetic_order": "ferromagnetic", "vCPU_hours": 9.2, "longest_run": "Our DFT code, B3LYP relaxation (12 atoms, 64 k-points, spin-polarised, 10 steps): 25 min on 16 vCPUs (Intel Xeon)"}, {"method": "HSE06", "program": "our DFT code", "values": {"formation energy": -0.331}, "volume_above_measured_percent": 0.4, "magnetic_order": "ferromagnetic", "vCPU_hours": 1.7, "longest_run": "Our DFT code, HSE06 single point (12 atoms, 64 k-points, spin-polarised): 3.7 min on 16 vCPUs (Intel Xeon)"}, {"method": "HSE06+D3", "program": "our DFT code", "values": {"formation energy": -0.366}, "volume_above_measured_percent": -5.4, "magnetic_order": "ferromagnetic", "vCPU_hours": 2.0, "longest_run": "Our DFT code, HSE06+D3 single point (12 atoms, 64 k-points, spin-polarised): 3.0 min on 16 vCPUs (Intel Xeon)"}, {"method": "HSEsol", "program": "our DFT code", "values": {"formation energy": -0.341}, "volume_above_measured_percent": -3.0, "magnetic_order": "ferromagnetic", "vCPU_hours": 1.3, "longest_run": "Our DFT code, HSEsol single point (12 atoms, 64 k-points, spin-polarised): 2.1 min on 16 vCPUs (AMD EPYC)"}, {"method": "PBE0", "program": "our DFT code", "values": {"formation energy": -0.334}, "volume_above_measured_percent": -0.1, "magnetic_order": "ferromagnetic", "vCPU_hours": 2.5, "longest_run": "Our DFT code, PBE0 single point (12 atoms, 64 k-points, spin-polarised): 5.4 min on 16 vCPUs (AMD EPYC)"}, {"method": "r²SCAN0", "program": "our DFT code", "values": {"formation energy": -0.396}, "volume_above_measured_percent": -1.0, "magnetic_order": "ferromagnetic", "vCPU_hours": 2.6, "longest_run": "Our DFT code, r²SCAN0 single point (12 atoms, 64 k-points, spin-polarised): 6.5 min on 16 vCPUs (Intel Xeon)"}, {"method": "r²SCANh", "program": "our DFT code", "values": {"formation energy": -0.384}, "volume_above_measured_percent": -1.5, "magnetic_order": "ferromagnetic", "vCPU_hours": 1.1, "longest_run": "Our DFT code, r²SCANh single point (12 atoms, 64 k-points, spin-polarised): 2.0 min on 16 vCPUs (AMD EPYC)"}]}, "without_a_value": [{"methods": ["AM05 in VASP", "OFR2 in VASP"], "why": "It gave no result. The electrons did not reach self-consistency."}]}